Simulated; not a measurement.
{"formula": "Cd2Sb2O7", "space_group": "Fd-3m", "property": "orbital make-up of the electronic states", "method": {"name": "r²SCAN, with Löwdin's projections of the states", "program": "our DFT code", "known_error": "In our tests on 61 crystals, our DFT code and VASP agreed within 0.05 eV on a centre and 1 point on a share nine times in ten, but another choice of orbitals often changes a share by 10 to 60% of itself, and typically moves a centre by 0.1 eV, or by 0.3 for an early metal's d and 0.7 for a metal's p."}, "notes": ["Our DFT code projects the states on free atoms' orbitals, made orthogonal by Löwdin's method, and our own script averages over energy, so counts and shares are approximate.", "A shell's centre is the mean energy of the middle 80% of its filled states, over all its element's atoms, and its marks are the means around their 10% and 90% points. Its count includes its share of the bonds, so a formally empty shell has one too.", "What a shell has below the lowest energy that is counted, as in the 2s bands of N, O and F, is left out, so its count can be short.", "In our tests against measurement (in arXiv:1505.05245 and arXiv:2007.11150), r²SCAN put the d states of Zn and Cd 1.6 to 3.2 eV too high.", "Energies are from the valence-band top, and states are counted down to −12 eV, or −17 for Cd 4d and Sb 5s. A shell may have gaps between its marks, so its centre is a mean and needn't be a level. Weight in a distant band can pull a mark far out, and the centre too.", "The shares of the highest filled and the lowest empty state are means over any states that are degenerate with them. Those within 0.3 eV can differ, since a flatter band nearby can outweigh that state.", "These states are calculated without spin–orbit coupling, which would split Sb 5p.", "The remaining notes are on the crystal's structure and ground state.", "The gap of an oxide of Zn, Cd, In or tetravalent Sn in r²SCAN is often half the real one."], "caution": "Some of these results are doubtful; see the notes after them.", "values": {"filled_shells": {"Cd 4d": {"electrons_per_atom": 10.0, "centre_eV": -6.07, "lower_mark_eV": -6.5, "upper_mark_eV": -4.8}, "Sb 5s": {"electrons_per_atom": 0.6, "centre_eV": -8.99, "lower_mark_eV": -10.1, "upper_mark_eV": -5.9}, "Sb 5p": {"electrons_per_atom": 1.1, "centre_eV": -5.49, "lower_mark_eV": -8.0, "upper_mark_eV": -3.1}, "O 2p": {"electrons_per_atom": 5.1, "centre_eV": -2.87, "lower_mark_eV": -6.7, "upper_mark_eV": -0.7}}, "shares_within_0.3_eV_of_the_valence_band_top_percent": {"O 2p": 80, "Cd 4d": 11, "the rest": 9}, "shares_within_0.3_eV_of_the_conduction_band_bottom_percent": {"Sb 5s": 37, "O 2p": 15, "the rest": 47}, "shares_of_the_highest_filled_state_percent": {"O 2p": 80, "Cd 4d": 11, "the rest": 9}, "shares_of_the_lowest_empty_state_percent": {"Sb 5s": 38, "O 2p": 10, "the rest": 52}}, "structure": {"origin_choice": 2, "cell": {"a": 10.299}, "sites": [["Cd", "16c", 0, 0, 0], ["Sb", "16d", 0.5, 0.5, 0.5], ["O", "8a", 0.125, 0.125, 0.125], ["O", "48f", 0.4271, 0.125, 0.125]], "relaxed_in": "r²SCAN", "starting_structure": "a calculated one from the Materials Project"}, "ground_state": {"method": "r²SCAN", "program": "our DFT code", "energy_above_hull_meV_per_atom": 0, "magnetic_order": "none"}, "notes_on_the_results": {"notes": ["The rest of the states lies in shells that aren't named, such as most elements' outer s, or in no orbital, as between the atoms. At the conduction-band bottom it is so large that the named shells are a poor description. Most metals' empty p shells aren't projected on, so their neighbours' counts and shares take in part of that weight."]}, "run_times": {"this_property": ["Our DFT code, r²SCAN single point with density of states (22 atoms, 5×5×5 k-mesh, 10×10×10 k-mesh for the density of states): 15 s on 16 vCPUs (AMD EPYC)."]}}